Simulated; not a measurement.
{"title": "On bare wurtzite ZnO(10-10), one Zn atom takes 2 hfac", "sort": "removal by an acid", "process": "A model of a step in thermal atomic layer etching. Materials and reagents are varied systematically, so this pair needn't be a known or workable etch.", "surface": "bare wurtzite ZnO(10-10). The reacting atom is one of the top Zn atoms, chosen for its low coordination. It starts with 3 O as neighbours.", "notation": "Each energy is that of its equation's right side less the left, so it's negative where energy is released. What isn't in square brackets is a gas. hfac is hexafluoroacetylacetonate.", "series": [{"series": "On oxides, a metal atom takes 2 hfac", "what_changes": "the surface", "here": "bare wurtzite ZnO(10-10)"}, {"series": "On bare wurtzite ZnO(10-10), one Zn atom takes 2 of an anionic ligand", "what_changes": "the ligand", "here": "hfac"}, {"series": "On bare wurtzite ZnO(10-10), one Zn atom takes one hfac after another", "what_changes": "their number", "here": 2}, {"series": "On oxides, a metal atom takes as many hfac as its valence", "what_changes": "the surface", "here": "bare wurtzite ZnO(10-10)"}], "method": {"slab": "The slab was cut from the bulk crystal, with 4 bilayers, of which the lowest 2 are held. Its back is bare and relaxed. For this record DFT relaxed all but the 64 held atoms of the slab's 128 (Zn₆₄O₆₄), in a periodic cell of 12.23 by 12.23 Å at 116° (1.34 nm²) that is 30 Å high.", "dft": "Plane-wave PAW DFT in our DFT code, with a cutoff of 570 eV (around which the plane waves fade out), the Γ point alone, Gaussian smearing of 0.02 eV and a dipole correction. Each gas is one molecule in a box, at the same cutoff. Structures were converged on r²SCAN+rVV10's own forces, to 0.03 eV/Å unless a doubt says otherwise, by our optimiser, in which a learned potential only chooses the next point. Each energy is then a single point with a search for lower electronic states, magnetic ones included. The values in HSE06-D3(BJ), rev-vdW-DF2, RPBE and ωB97M-V are such single points on r²SCAN+rVV10's structures, and not those methods' own minima or saddles. RPBE has no dispersion term, so can put a state that dispersion binds, as it does a large adsorbed molecule, far too high.", "search": "Each changed surface was searched with the potential PET-MAD-S 1.6, learned from r²SCAN without spin, with D3(BJ) added, in 432 to 480 relaxations from random starts, short hot dynamics, ligands placed anew, hops of anions and hops of protons. Only forms in which every ligand is whole and bonded to the reacting atom, and no other metal atom has moved by over 1.6 Å, were counted. Those counts include a deeper search, from new starts and with more moves of anions, for the surface with 1 hfac on its Zn atom and 1 H on its O atoms, the surface with 2 hfac on its Zn atom and 2 H on its O atoms and the surface without its Zn atom and with 2 H in its place. The vacancy was also searched without the limit on moves, which gained 0.1 eV at most. Molecules' shapes and spins were searched with the learned potential OrbMol-v2. DFT relaxed the lowest one or few of each, and its own lowest is given. A lower form may exist.", "crystal": "The bulk crystal is ZnO in the space group P6_3mc, relaxed in r²SCAN+rVV10, with a 7×7×4 mesh of k-points."}, "known_errors": ["This sort missed our check against whether acetylacetone etches oxide powders continuously, a little or not at all, which tests only an order. Over 9 cases, the energy of an atom's whole removal from one flat face in r²SCAN+rVV10 put 7 of 20 like pairs (35%) in the measured order, where the mark was 75% and chance gives 50%. So these energies alone don't tell which oxides an acid etches. No other acid was tested. Split afterwards, 4 of 6 pairs of one valence were right, but only 3 of the other 14. The likely reason is that these energies lack the entropy of the gas that is used up, and so favour a metal that takes more ligands.", "A search with twice the effort and another seed led DFT to a form of one of the changed surfaces over 0.1 eV lower in 11 of 46 repeated cases (by up to 1.33 eV). Those repeats were made without any deeper search. On halides, slabs with 1.5 to 2.1 times the atoms changed 12 cases' energies by 0.076 eV on average (2.1% of their mean size), and by at most 0.22. VASP, on the same structures and where it found the same total moments, changed 26 cases' energies by 0.035 eV on average (1.3% of their mean size), and by at most 0.18. A finer k-mesh changed 24 cases' energies by 0.007 eV on average (0.2% of their mean size), and by at most 0.08.", "With two or more ligands on the atom, one search alone can miss a far lower form. ", "Molecules and crystals passed our check of the changes between like cases, against measured or tabulated enthalpies, which include the vibrations that these energies lack. r²SCAN+rVV10's mean errors, with their shares of the enthalpies' mean size, were 0.17 eV (5%) for 19 sublimations of halides, 0.10 eV (9%) for 13 gaseous dimers and adducts, 0.31 eV (33%) for 9 gas reactions that each exchange two to four F for Cl (half of it from InF₃ alone) and 0.33 eV (35%) for 4 reactions that form gaseous acetylacetonates. In the first two groups its values mostly lie above the enthalpies. On r²SCAN+rVV10's structures the four shares were 4, 8, 50 and 52% in HSE06-D3(BJ); 11, 10, 39 and 46% in rev-vdW-DF2; 43, 42, 41 and 53% in RPBE; 4, 5, 35 and 24% in ωB97M-V.", "Energies are electronic ones, extrapolated to no smearing, with no zero-point, thermal or entropy terms and no spin–orbit coupling. They hold for this slab and coverage, and the slab's size wasn't varied for this case.", "These are differences between minima. No barrier was calculated, nor any decomposition of the ligands, and each gas is the one written molecule, though some would condense or form larger ones."], "doubts": ["Some of these results are doubtful; see the notes after them."], "values": [{"quantity": "energy to take up the last ligand from its acid", "definition": "[the surface with 1 hfac on its Zn atom and 1 H on its O atoms] + Hhfac → [the surface with 2 hfac on its Zn atom and 2 H on its O atoms]", "eV": {"r²SCAN+rVV10": -1.81, "HSE06-D3(BJ)": -1.66, "rev-vdW-DF2": -1.46, "RPBE": -0.38, "ωB97M-V": -1.85}, "agreement": "The 4 methods with dispersion agree on the sign, and span 0.39 eV, or 22% of r²SCAN+rVV10's value. RPBE, without dispersion, has the same sign as r²SCAN+rVV10."}, {"quantity": "energy for the atom to leave with its ligands", "definition": "[the surface with 2 hfac on its Zn atom and 2 H on its O atoms] → [the surface without its Zn atom and with 2 H in its place] + Zn(hfac)₂", "eV": {"r²SCAN+rVV10": 3.31, "HSE06-D3(BJ)": 3.1, "rev-vdW-DF2": 2.61, "RPBE": 0.29, "ωB97M-V": 3.36}, "agreement": "The 4 methods with dispersion agree on the sign, and span 0.75 eV, or 23% of r²SCAN+rVV10's value. RPBE, without dispersion, has the same sign as r²SCAN+rVV10."}, {"quantity": "energy of the whole removal from this site", "definition": "[the starting surface] + 2 Hhfac → [the surface without its Zn atom and with 2 H in its place] + Zn(hfac)₂", "eV": {"r²SCAN+rVV10": -1.13, "HSE06-D3(BJ)": -1.02, "rev-vdW-DF2": -1.02, "RPBE": -1.11, "ωB97M-V": -1.2}, "agreement": "The 4 methods with dispersion agree on the sign, and span 0.18 eV, or 16% of r²SCAN+rVV10's value. RPBE, without dispersion, has the same sign as r²SCAN+rVV10."}, {"quantity": "energy of the whole removal from the bulk crystal", "definition": "[one Zn atom's share of the bulk crystal] + 2 Hhfac → Zn(hfac)₂ + H₂O", "eV": {"r²SCAN+rVV10": 0.12, "HSE06-D3(BJ)": 0.13, "rev-vdW-DF2": 0.08, "RPBE": -0.35, "ωB97M-V": 0.06}, "agreement": "The 4 methods with dispersion agree on the sign, and span 0.07 eV, or 58% of r²SCAN+rVV10's value. RPBE, without dispersion, has the opposite sign to r²SCAN+rVV10."}], "notes": ["In the search for the surface with 2 hfac on its Zn atom and 2 H on its O atoms, DFT met a form 0.56 eV lower in which a ligand was no longer bonded to the reacting atom. That form was passed over, so the state may be metastable."], "states": {"about": "All of these are r²SCAN+rVV10's, unless a key names another method. An atom's number is its place in the cell, and a bonded neighbour is any atom within about 1.3 times the sum of the covalent radii. A slab's gap and edges are those of the whole thin slab at its k-points, surface states and underside included, so they aren't the material's own. Where a molecule has no bound empty level, its LUMO is a state of its box. The dipole is the whole cell's, and is positive where its positive end is on top. Numbers differ from state to state. Positions are those of the reacting atom, its ligands and their bonded neighbours, or of the atoms around a vacancy, with the vacuum along +z.", "each": [{"state": "the starting surface", "formula": "Zn₆₄O₆₄", "bonded_neighbours_Å": {"Zn115": "O123 1.84, O107 1.91, O110 1.91"}, "bonds_that_tie_it_to_the_surface_Å": {"Zn115": [1.84, 1.91, 1.91]}, "bader_charges_e": {"Zn115": 1.25}, "gap_eV": {"r²SCAN+rVV10": 1.26, "HSE06-D3(BJ)": 2.55}, "band_edges_from_the_vacuum_eV": {"r²SCAN+rVV10": {"highest_filled": -5.91, "lowest_empty": -4.65}, "HSE06-D3(BJ)": {"highest_filled": -6.72, "lowest_empty": -4.17}}, "dipole_e_Å": -0.02, "positions_Å": "O107 -3.77 9.94 14.35; O110 -5.47 7.20 14.35; Zn115 -3.92 8.13 14.97; O123 -2.39 7.18 15.32"}, {"state": "the surface with 1 hfac on its Zn atom and 1 H on its O atoms", "formula": "Zn₆₄C₅H₂O₆₆F₆", "other_starts_relaxed_by_dft_lie_higher_by_eV": [0.0, 0.02, 0.04], "bonded_neighbours_Å": {"Zn115": "O110 1.93, O141 1.98, O107 1.99, O123 2.06", "H143": "O123 0.97"}, "bonds_that_tie_it_to_the_surface_Å": {"Zn115": [1.93, 1.99, 2.06]}, "ligands'_bonds_to_metal_atoms_Å": ["hfac: O129–Zn118 2.04, O141–Zn115 1.98"], "rise_from_its_starting_place_Å": 0.41, "bader_charges_e": {"Zn115": 1.37, "O129": -1.22, "O141": -1.21, "sum over the ligands": -0.81}, "gap_eV": {"r²SCAN+rVV10": 1.29, "HSE06-D3(BJ)": 2.59}, "dipole_e_Å": -0.04}, {"state": "the surface with 2 hfac on its Zn atom and 2 H on its O atoms", "formula": "Zn₆₄C₁₀H₄O₆₈F₁₂", "other_starts_relaxed_by_dft_lie_higher_by_eV": [0.03], "bonded_neighbours_Å": {"Zn115": "O107 1.96, O110 2.00, O123 2.07, O129 2.10, O156 2.18", "H143": "O123 1.00", "H158": "O126 0.97"}, "bonds_that_tie_it_to_the_surface_Å": {"Zn115": [1.96, 2.0, 2.07]}, "ligands'_bonds_to_metal_atoms_Å": ["hfac: O129–Zn115 2.10, O141–Zn118 1.97", "hfac: O156–Zn115 2.18, O156–Zn116 2.18"], "rise_from_its_starting_place_Å": 0.46, "bader_charges_e": {"Zn115": 1.39, "O129": -1.22, "O141": -1.21, "O144": -1.21, "O156": -1.23, "sum over the ligands": -1.6}, "gap_eV": {"r²SCAN+rVV10": 1.3, "HSE06-D3(BJ)": 2.6}, "band_edges_from_the_vacuum_eV": {"r²SCAN+rVV10": {"highest_filled": -6.22, "lowest_empty": -4.91}, "HSE06-D3(BJ)": {"highest_filled": -7.09, "lowest_empty": -4.48}}, "dipole_e_Å": -0.24, "positions_Å": "O107 -3.78 9.90 14.35; O110 -5.43 7.18 14.32; Zn115 -4.22 8.33 15.43; Zn116 -2.32 10.80 15.30; Zn118 -5.91 5.64 15.37; O123 -2.48 7.23 15.22; O126 -4.16 4.53 15.36; O129 -5.42 7.48 16.94; C130 -6.33 7.75 17.77; C131 -6.44 9.19 18.32; F132 -6.21 9.18 19.65; F133 -5.57 10.02 17.76; F134 -7.68 9.68 18.13; C135 -7.26 6.85 18.29; C136 -7.38 5.53 17.88; C137 -8.51 4.71 18.54; F138 -9.69 5.34 18.41; F139 -8.62 3.50 17.98; F140 -8.28 4.55 19.85; O141 -6.69 4.91 17.03; H142 -7.97 7.22 19.02; H143 -2.38 7.07 16.20; O144 -2.71 6.54 17.68; C145 -2.85 7.13 18.76; C146 -3.11 6.18 19.95; F147 -4.31 5.59 19.77; F148 -2.18 5.21 19.99; F149 -3.13 6.79 21.14; C150 -2.79 8.51 19.05; C151 -2.79 9.52 18.10; C152 -2.52 10.95 18.62; F153 -1.40 11.01 19.34; F154 -3.52 11.40 19.37; F155 -2.38 11.81 17.58; O156 -3.02 9.44 16.86; H157 -2.73 8.81 20.08; H158 -3.91 4.43 16.29"}, {"state": "Hhfac", "formula": "C₅H₂O₂F₆", "bonded_neighbours_Å": {"H1": "O14 1.01"}, "bader_charges_e": {"H1": 0.65, "O14": -1.16}}, {"state": "the surface without its Zn atom and with 2 H in its place", "formula": "Zn₆₃H₂O₆₄", "other_starts_relaxed_by_dft_lie_higher_by_eV": [0.09, 0.2], "bonded_neighbours_Å": {"H128": "O122 0.96", "H129": "O110 0.98", "O107": "Zn115 1.88, Zn104 1.93, Zn83 1.93", "O110": "H129 0.98, Zn117 1.96, Zn103 2.04, Zn86 2.06", "O122": "H128 0.96, Zn102 1.93, Zn99 1.94"}, "gap_eV": {"r²SCAN+rVV10": 1.29, "HSE06-D3(BJ)": 2.58}, "dipole_e_Å": 0.09, "positions_Å": "O107 -3.80 9.80 14.37; O110 -5.43 7.28 14.33; O122 -2.07 6.98 15.39; H128 -2.56 7.30 16.15; H129 -4.73 7.89 14.66"}, {"state": "Zn(hfac)₂", "formula": "ZnC₁₀H₂O₄F₁₂", "bonded_neighbours_Å": {"Zn1": "O2 1.93, O14 1.93, O28 1.93, O16 1.93"}, "bader_charges_e": {"Zn1": 1.41, "O2": -1.19, "O14": -1.19, "O16": -1.19, "O28": -1.19}, "homo_lumo_gap_eV": {"r²SCAN+rVV10": 3.37, "HSE06-D3(BJ)": 4.3}, "positions_Å": "Zn1 8.50 9.06 11.24; O2 8.10 10.67 12.22; C3 7.67 10.63 13.41; C4 7.42 12.04 14.00; F5 6.97 12.00 15.26; F6 8.56 12.74 13.98; F7 6.52 12.68 13.25; C8 7.42 9.52 14.21; C9 7.62 8.21 13.77; C10 7.32 7.05 14.73; F11 6.88 7.47 15.93; F12 6.38 6.25 14.20; F13 8.42 6.32 14.93; O14 8.04 7.82 12.65; H15 7.06 9.67 15.22; O16 10.29 8.91 10.52; C17 10.50 8.73 9.29; C18 12.00 8.65 8.95; F19 12.61 9.78 9.31; F20 12.56 7.64 9.63; F21 12.23 8.45 7.65; C22 9.57 8.60 8.26; C23 8.20 8.66 8.47; C24 7.26 8.50 7.26; F25 6.45 7.45 7.45; F26 7.92 8.32 6.11; F27 6.50 9.60 7.13; O28 7.57 8.83 9.55; H29 9.94 8.44 7.26"}, {"state": "H₂O", "formula": "H₂O", "bonded_neighbours_Å": {"H1": "O2 0.96"}, "bader_charges_e": {"H1": 0.57, "O2": -1.14}}]}, "notes_on_the_results": {"doubts": ["In the surface with 2 hfac on its Zn atom and 2 H on its O atoms the ligands come within 2.7 Å of their periodic images, so its energy is that of a crowded layer.", "The relaxation of Zn(hfac)₂ ran out of steps, with a largest force of 0.05 eV/Å."]}, "run_times": ["r²SCAN+rVV10 relaxation in our DFT code, with the learned potential PET-MAD choosing the steps, 16 runs (128 to 158 atoms): 30 to 342 s each on 16 vCPUs (AMD EPYC).", "r²SCAN+rVV10 single point in our DFT code, with a search for lower electronic states, 16 runs (128 to 158 atoms): 63 to 130 s each on 16 vCPUs (AMD EPYC).", "search for low forms with the learned potential PET-MAD and D3(BJ), 6 runs (129 to 158 atoms): 1,742 to 4,779 s each on 16 vCPUs (AMD EPYC, Intel Xeon).", "search for low forms with the learned potential PET-MAD and D3(BJ), 3 runs (128 to 129 atoms): 1,437 to 2,413 s each on 32 vCPUs (AMD EPYC).", "rev-vdW-DF2 single point in our DFT code, with a search for lower electronic states, 5 runs (128 to 158 atoms): 40 to 71 s each on 16 vCPUs (AMD EPYC).", "RPBE single point in our DFT code, with a search for lower electronic states, 5 runs (128 to 158 atoms): 31 to 90 s each on 16 vCPUs (AMD EPYC, Intel Xeon).", "HSE06-D3(BJ) single point in our DFT code, with a search for lower electronic states, 4 runs (128 to 158 atoms): 13 to 24 s each on one H200.", "ωB97M-V single point in our DFT code, with a search for lower electronic states, 3 runs (128 to 158 atoms): 30 to 42 s each on one H100.", "search for a molecule's low forms with the learned potential OrbMol-v2, 3 runs (3 to 29 atoms): 8 to 498 s each on 8 vCPUs (AMD EPYC).", "r²SCAN+rVV10 relaxation of a molecule in our DFT code, with the learned potential OrbMol-v2 choosing the steps, 3 runs (3 to 29 atoms): 14 to 908 s each on 16 vCPUs (AMD EPYC).", "r²SCAN+rVV10 single point of a molecule in our DFT code, with a search for lower electronic states, 2 runs (15 to 29 atoms): 29 to 57 s each on 16 vCPUs (AMD EPYC).", "rev-vdW-DF2 single point of a molecule in our DFT code, with a search for lower electronic states, 2 runs (15 to 29 atoms): 20 to 35 s each on 16 vCPUs (AMD EPYC).", "RPBE single point of a molecule in our DFT code, with a search for lower electronic states, 2 runs (15 to 29 atoms): 13 to 22 s each on 16 vCPUs (AMD EPYC).", "HSE06-D3(BJ) single point of a molecule in our DFT code, with a search for lower electronic states (15 atoms): 19 s on one H200.", "ωB97M-V single point of a molecule in our DFT code, with a search for lower electronic states, 2 runs (15 to 29 atoms): 22 to 43 s each on one H200.", "HSE06-D3(BJ) single point in our DFT code, with a search for lower electronic states (129 atoms): 26 s on one H100.", "ωB97M-V single point in our DFT code, with a search for lower electronic states, 2 runs (129 atoms): 30 to 35 s each on one H200.", "HSE06-D3(BJ) single point of a molecule in our DFT code, with a search for lower electronic states (29 atoms): 16 s on one H100.", "r²SCAN+rVV10 single point of a molecule in our DFT code, with a search for lower electronic states (3 atoms): 32 s on 8 vCPUs (AMD EPYC).", "rev-vdW-DF2 single point of a molecule in our DFT code, with a search for lower electronic states (3 atoms): 18 s on 8 vCPUs (AMD EPYC).", "RPBE single point of a molecule in our DFT code, with a search for lower electronic states (3 atoms): 11 s on 8 vCPUs (AMD EPYC).", "HSE06-D3(BJ) single point of a molecule in our DFT code, with a search for lower electronic states (3 atoms): 20 s on 8 vCPUs (AMD EPYC).", "ωB97M-V single point of a molecule in our DFT code, with a search for lower electronic states (3 atoms): 66 s on 8 vCPUs (AMD EPYC).", "r²SCAN+rVV10 single point of the bulk crystal in our DFT code, with a search for lower electronic states (4 atoms): 4 s on 16 vCPUs (AMD EPYC).", "rev-vdW-DF2 single point of the bulk crystal in our DFT code, with a search for lower electronic states (4 atoms): 4 s on 16 vCPUs (AMD EPYC).", "RPBE single point of the bulk crystal in our DFT code, with a search for lower electronic states (4 atoms): 4 s on 16 vCPUs (AMD EPYC).", "HSE06-D3(BJ) single point of the bulk crystal in our DFT code, with a search for lower electronic states (4 atoms): 14 s on one H200.", "ωB97M-V single point of the bulk crystal in our DFT code, with a search for lower electronic states (4 atoms): 14 s on one H100."]}